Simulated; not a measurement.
{"formula": "Sc3RhIn2Al3", "space_group": "P-62m", "property": "plasma frequency and Fermi velocity", "method": {"name": "r²SCAN", "program": "The DFT code and BoltzTraP2 26.3.1", "known_error": "In our tests on 28 metals, its plasma frequencies missed the measured ones by 13% in the median and were mostly too high, most of all in the magnets Fe and FeSn, at 1.7 and 2.6 times the measured."}, "notes": ["BoltzTraP2 interpolated the bands from 288 irreducible k-points. The sums over the Fermi surface are at 300 K, without spin–orbit coupling. The plasma frequency is Drude's, unscreened. All electrons are taken to have one mean free path λ, which isn't calculated. Correlations that make electrons heavier are left out."], "structure": {"cell": {"a": 6.914, "c": 4.22}, "sites": [["Sc", "3f", 0.3992, 0, 0], ["Rh", "1a", 0, 0, 0], ["In", "2d", "1/3", "2/3", 0.5], ["Al", "3g", 0.7738, 0, 0.5]], "relaxed_in": "r²SCAN", "starting_structure": "a calculated one from the Alexandria database"}, "values": {"plasma_frequency_eV": 3.2, "rms_fermi_velocity_1e5_m_per_s": 5.06, "resistivity_times_mean_free_path_1e-16_ohm_m2": 25.0, "lowest_plasma_frequency_eV": 3.14, "highest_plasma_frequency_eV": 3.23, "resistivity_times_mean_free_path_along_best_axis_1e-16_ohm_m2": 23.9, "resistivity_times_mean_free_path_along_worst_axis_1e-16_ohm_m2": 25.5}, "ground_state": {"method": "r²SCAN", "program": "dft", "energy_above_hull_meV_per_atom": 37, "magnetic_order": "none"}, "notes_on_the_results": {"notes": ["The plasma frequency is 3.23 eV in the ab plane and 3.14 along c, with a root mean square of 3.20. On their own k-mesh, these sums have 0.30 states per eV and atom at the Fermi level.", "The resistivity times λ is 25.5 × 10⁻¹⁶ Ω m² in the ab plane and 23.9 along c, with a harmonic mean of 25.0."]}, "run_times": {"this_property": ["r²SCAN single point with band energies (9 atoms, 360 k-points, bands at 48 k-points): 17 s on 4 vCPUs (AMD EPYC).", "r²SCAN single point with band energies, 4 runs (9 atoms, 360 k-points): from 10 s (bands at 126 k-points) to 15 s (bands at 320 k-points) on 16 vCPUs (AMD EPYC), summing to 49 s.", "BoltzTraP2, band interpolation and Boltzmann transport, 3 runs (9 atoms, 7 bands): from 3 s (48 irreducible k-points) to 4 s (288 irreducible k-points) on 4 vCPUs (AMD EPYC), summing to 11 s.", "Together these used 15 vCPU-minutes."]}}